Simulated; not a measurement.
{"formula": "K3DyV2O8", "space_group": "P-3m1", "property": "electronic permittivity and Born charges", "method": {"name": "HSE06 perturbation theory, with the ions held, on the structure from r²SCAN", "program": "our DFT code", "known_error": "In our tests of HSE06 on 19 crystals without moments, the electronic permittivity was typically 2% from the measured one, and at worst 35% too low, but no tested crystal had 4f in the core."}, "notes": ["The indices and the reflectance, at normal incidence, hold well below the gap and above the vibrations, and the polarisability is by Clausius and Mossotti's relation. A single permittivity is a mean over directions, and the single index and the reflectance follow from the mean electronic permittivity. The principal indices are listed lowest first, and the birefringence is their spread.", "Tensors have x along a and y in the plane of a and b, and a Born tensor is that of the atom at its site's listed position, with a row for each direction of the field. An element's sites are numbered in the structure's order.", "The structure's stability wasn't tested in HSE06.", "The remaining notes are on the crystal's structure and ground state.", "Dy is calculated as trivalent, with its 4f electrons held in the core, so their moment and levels are left out. Its PAW file is pslibrary's, regenerated with an added f projector that was set by agreement with VASP.", "The gap in r²SCAN is usually too narrow, but the 4f levels that are left out, above all Pr's and Tb's, can really lie inside a wide gap, and make the real one narrower still."], "structure": {"cell": {"a": 5.918, "c": 7.52}, "sites": [["K", "1a", 0, 0, 0], ["K", "2d", "1/3", "2/3", 0.3182], ["Dy", "1b", 0, 0, 0.5], ["V", "2d", "1/3", "2/3", 0.7609], ["O", "2d", "1/3", "2/3", 0.9796], ["O", "6i", 0.1751, 0.8249, 0.679]], "relaxed_in": "r²SCAN", "starting_structure": "a calculated one from the Open Quantum Materials Database"}, "values": {"electronic_permittivity": 3.04, "refractive_index": 1.74, "principal_refractive_indices": [1.743, 1.744, 1.744], "birefringence": 0.001, "reflectance_below_the_gap": 0.073, "electronic_polarisability_Å3_per_formula_unit": 22.0, "electronic_permittivity_tensor": [[3.04, 0, 0], [0, 3.04, 0], [0, 0, 3.04]], "born_charges_e": [{"site": "K1", "mean": 1.24, "tensor": [[1.26, 0, 0], [0, 1.26, 0], [0, 0, 1.19]]}, {"site": "K2", "mean": 1.2, "tensor": [[1.13, 0, 0], [0, 1.13, 0], [0, 0, 1.33]]}, {"site": "Dy", "mean": 4.89, "tensor": [[5.13, 0, 0], [0, 5.13, 0], [0, 0, 4.42]]}, {"site": "V", "mean": 3.74, "tensor": [[3.72, 0, 0], [0, 3.72, 0], [0, 0, 3.77]]}, {"site": "O1", "mean": -1.57, "tensor": [[-0.72, 0, 0], [0, -0.72, 0], [0, 0, -3.25]]}, {"site": "O2", "mean": -2.14, "tensor": [[-3.1, 1.14, -1.17], [1.14, -1.78, 0.67], [-0.98, 0.56, -1.55]]}]}, "ground_state": {"method": "r²SCAN", "program": "our DFT code", "energy_above_hull_meV_per_atom": 6, "magnetic_order_without_4f_moments": "none"}, "notes_on_the_results": {"notes": ["The remaining notes are on the crystal's structure and ground state.", "The crystal lies 6 meV per atom above another structure of this formula, one built by analogy with a form of K₃NdV₂O₈, in space group P2_1/m."]}, "run_times": {"this_property": ["Our DFT code, HSE06 single point (14 atoms, 18 k-points): 36 s on 16 vCPUs (Intel Xeon).", "Our DFT code, HSE06 DFPT permittivity and Born charges with their ground state (14 atoms, 18 k-points): 2.6 min on 16 vCPUs (Intel Xeon).", "Together these used 52 vCPU-minutes."]}}